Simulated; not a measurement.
{"formula": "Ca2CrSbO6", "space_group": "P2_1/m", "property": "refractive index and optical absorption", "method": {"name": "r²SCAN+U by independent particles, moved to HSE06's gap, without excitons, local fields, phonons or spin–orbit coupling", "program": "dft", "known_error": "We have no test on magnets, and in our tests on 54 other crystals with direct gaps over 1.2 eV, it missed the refractive index measured below the gap by 3% on average."}, "notes": ["In a magnet one shift for all transitions is crude, and those within an ion's own shell, which colour many such crystals, are missing. If p, d or f levels of Sb form a band edge, spin–orbit coupling mixes them, which can brighten a weak or forbidden transition, though not one that parity forbids, and can shrink the spread between polarisations.", "The onsets share the error of HSE06's gap. In our tests on 44 magnetic insulators of 3d metals, HSE06 missed the measured gap, mostly an edge of absorption, by 0.7 eV on average, and was usually too wide.", "Coordinates of k are in the reciprocal axes of the conventional cell.", "The remaining notes are on the crystal's structure and ground state.", "In our tests on oxides, the gap in r²SCAN with a U missed measured ones by 0.5 eV on average, and was about as often too wide as too narrow.", "r²SCAN+U can choose the wrong magnetic order, or give one to a crystal that really has none."], "structure": {"cell": {"a": 5.385, "b": 7.739, "c": 5.526, "beta": 90.03}, "sites": [["Ca", "2e", 0.0153, 0.25, 0.4357], ["Ca", "2e", 0.4952, 0.25, 0.9597], ["Cr", "2a", 0, 0, 0], ["Sb", "2d", 0.5, 0, 0.5], ["O", "2e", 0.5943, 0.25, 0.5274], ["O", "2e", 0.9174, 0.25, 0.0253], ["O", "4f", 0.2061, 0.0463, 0.6991], ["O", "4f", 0.3029, 0.0469, 0.2083]], "relaxed_in": "r²SCAN+U (U = 1 eV on Cr)", "starting_structure": "a calculated one from the Materials Project"}, "values": {"refractive_index_at_long_wavelengths": 1.97, "electronic_permittivity": 3.9, "refractive_index_at_589_nm": 2.02, "refractive_index_at_589_nm_by_polarisation": {"at 34° from a": 2.01, "at 34° from c": 2.01, "along b": 2.03}, "birefringence_at_long_wavelengths": 0.021, "birefringence_at_589_nm": 0.024, "abbe_number": 33, "onset_of_direct_absorption_at_1_per_μm_eV": 3.96, "onset_above_band_gap_eV": 0.54, "onset_of_direct_absorption_at_10_per_μm_eV": 5.08, "direct_absorption_at_589_nm_per_μm": 0, "efficiency_of_an_ideal_solar_cell_0.5_μm_thick_by_direct_absorption_percent": 0.3}, "ground_state": {"method": "r²SCAN+U", "program": "dft", "energy_above_hull_meV_per_atom": 29, "magnetic_order": "antiferromagnetic"}, "notes_on_the_results": {"notes": ["Every transition is moved up by 1.30 eV, which makes the least direct gap 3.54 eV, as in HSE06. The band gap in HSE06 is 3.42 eV, and without phonons nothing is absorbed between the two.", "The transition across r²SCAN+U's least direct gap, at the zone-boundary point k = (0.5, 0, −0.5), is forbidden or nearly so: its Kane energy 2|p|²/m is under 0.01 eV. The first transition at that point whose mean Kane energy is 1 eV or more lies 2.54 eV higher.", "Direct absorption that is under 1 per μm, but can still matter in a thick piece, begins at the least direct gap of 3.54 eV.", "Some polarisation reaches 1 per μm at 3.88 eV, and at 4.13 eV all of them do, a spread of 0.24 eV. The first polarisation lies at 11° from c and the last along b, 90° apart.", "Up to 11 eV, the mean ε₂, smoothed by 0.1 eV, has peaks of 3.1 at 6.0 eV and 3.9 at 7.2 eV.", "The remaining notes are on the crystal's structure and ground state.", "The crystal lies 29 meV per atom above another structure of this formula, one from OQMD in space group P2_1/c."]}, "run_times": {"this_property": ["HSE06 single point (20 atoms, 32 k-points, spin-polarised): 29 s on 16 vCPUs (AMD EPYC 9R45).", "r²SCAN+U single point with independent-particle optics (20 atoms, 180 k-points, 90-point k-mesh for the optics, 169 bands, k·p interpolation between the k-points, spin-polarised): 58 s on 16 vCPUs (AMD EPYC).", "r²SCAN+U single point with independent-particle optics (20 atoms, 180 k-points, 1 k-point for the optics, 58 empty bands, spin-polarised): 72 s on 16 vCPUs (AMD EPYC).", "Together these used 42 vCPU-minutes."]}}